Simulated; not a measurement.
{"material": "NaTa₀.₂₅Nb₀.₇₅O₃/KNbO₃ on KNbO₃(001)", "family": "junctions of perovskite oxides", "design": {"substrate": "KNbO3", "face": "001", "first": "NaTa0.25Nb0.75O3", "second": "KNbO3"}, "junction": "NaTa₀.₂₅Nb₀.₇₅O₃/KNbO₃ on KNbO₃(001)", "structure": "perovskite", "substrate": "KNbO₃", "face": "(001)", "method": {"program": "dft", "version": "0.2.0 for most permittivities and relaxations of superlattices", "settings": "PAW at 520 eV. Each layer is relaxed in r²SCAN as a strained bulk crystal. Its band edges are those of a dielectric-dependent hybrid, which is PBE0 with its share of exact exchange set once to the inverse of the layer's electronic permittivity in r²SCAN. r²SCAN adds the shifts from a finer k-mesh and from spin–orbit coupling. The potentials at the atoms of an r²SCAN superlattice line up the two layers, whose middles are held while the interfaces relax, and the barriers are the mean of its two interfaces'."}, "check_against_measurements": {"summary": "The barrier for holes was compared with five measured junctions (Schafranek et al., 2011; Treske et al., 2015; Baniecki et al., 2017; Kim et al., 2019; Hoffmann et al., 2026), which are too few for a verdict. Two of the five are photoemission values that their authors think 0.3 and 0.4 eV too small, and two more junctions were left out since laboratories disagree. Its mean error was 0.58 eV in a value, more than the measured values' mean size of 0.34 eV, and 0.43 eV in a change between two junctions, which beats predicting no change (0.73 eV) only through one of the five. Two barriers calculated as 1.1 eV were measured as 0.16 and 0.30 eV, and one calculated as −0.54 eV as 0.15 eV. HSE06, which hadn't been chosen beforehand, did better on the same five, with 0.37 eV in a value and 0.16 eV in a change. The barrier for electrons did worse than predicting no change, with a mean error of 1.2 eV on six junctions, whose values were derived from valence offsets and gaps, or from tunnelling fits that their authors call underestimates (Kim et al., 2017 and 2019; Cho et al., 2021). Alloys and the gaps are unchecked.", "properties": {"barrier for holes": {"bar": "missed, with too few cases, an error in a change of 0.43 eV, against a bar of 0.35 and 0.73 for predicting no change, and an error in a value of 0.58 eV, against a bar of 0.17", "least_change_taken_as_resolved": "0.75 eV"}}, "failed": {"barrier for electrons": "an error in a change of 0.83 eV, against a bar of 0.13 and 0.27 for predicting no change"}}, "warnings": "An alloy is one small ordered cell, the interfaces are undoped, and the atoms don't vibrate. Whether a layer could be grown, or would relax its strain, separate or take another structure, is untested. Each bulk layer keeps a centre of inversion, so a ferroelectric is calculated unpolarised. The superlattice's free planes can polarise. In five junctions with a titanate, barring their moves in the plane changed the r²SCAN line-up by up to 0.05 eV. Relaxed in the DFT code's r²SCAN, eleven alloys' lattice constants lay from 0.1% below to 0.8% above the interpolated ones, so an alloy's strains can be out by that much. Two B cations in equal amounts are in rock-salt order, whose gap may be far from a random alloy's. The layers share an AO plane at one interface and a BO₂ plane at the other, and the barriers are the mean of the two. Those planes leave no charge even where the cations' valences differ, so any electron gas is left out.", "definitions": "The barrier for electrons is the second layer's conduction edge less the first's, and that for holes is the first's valence edge less the second's. Of the four methods, the last is the result, and the only one that the check against measurements speaks of. The substrate only sets the lattice in the plane. Strain is positive under tension, against a lattice that in an alloy is interpolated linearly between calculated ones.", "barriers_from_the_first_layer_into_the_second_eV": {"r²SCAN": {"electrons": -0.24, "holes": 0.058}, "HSE06": {"electrons": -0.277, "holes": 0.088}, "dielectric-dependent hybrid": {"electrons": -0.3, "holes": 0.019}, "that hybrid with spin–orbit coupling": {"electrons": -0.331, "holes": 0.011}}, "calculated_alignment": "between straddling and staggered, as one barrier is under 0.1 eV", "layers": [{"material": "NaTa₀.₂₅Nb₀.₇₅O₃", "is_an_ordered_model_of_an_alloy": true, "strains_along_the_cell_vectors_in_the_plane_percent": [2.91, 2.91], "principal_strains_in_the_plane_percent": [2.91, 2.91], "strain_along_the_growth_percent": -0.57, "mean_bonds_A": {"Ta–O": 1.998, "Nb–O": 2.001}, "mean_B_O_B_angles_degrees": {"in the plane": 164.8, "across the plane": 157.3}, "electronic_permittivity_r2scan": 5.4, "share_of_exact_exchange": 0.185, "orbitals_of_the_edges_r2scan": {"valence": {"O 2p": 0.999}, "conduction": {"O 2p": 0.017, "Nb 4d": 0.981}}, "gap_eV": {"r²SCAN": 2.13, "HSE06": 3.018, "dielectric-dependent hybrid": 3.215, "that hybrid with spin–orbit coupling": 3.209}, "structure_before_relaxing_A": {"symbols": ["O", "O", "O", "O", "O", "O", "O", "O", "O", "O", "O", "O", "Ta", "Nb", "Nb", "Nb", "Na", "Na", "Na", "Na"], "cell": [[5.652, 0.0, 0.0], [0.0, 5.652, 0.0], [0.0, 0.0, 7.633337]], "positions": [[1.2717, 1.5543, -0.190855], [4.0977, 1.2717, 0.190855], [1.5543, 4.3803, -0.190855], [4.3803, 4.0977, 0.190855], [0.282569, 0.0, 1.908334], [2.543431, 2.826, 1.908334], [1.2717, 1.5543, 4.007523], [4.0977, 1.2717, 3.625814], [1.5543, 4.3803, 4.007523], [4.3803, 4.0977, 3.625814], [-0.282569, 0.0, 5.725002], [3.108569, 2.826, 5.725002], [0.0, 0.0, 0.0], [2.826, 2.826, 0.0], [0.0, 0.0, 3.816668], [2.826, 2.826, 3.816668], [2.826, 0.0, 1.908334], [0.0, 2.826, 1.908334], [2.826, 0.0, 5.725002], [0.0, 2.826, 5.725002]]}, "structure_after_relaxing_A": {"symbols": ["O", "O", "O", "O", "O", "O", "O", "O", "O", "O", "O", "O", "Ta", "Nb", "Nb", "Nb", "Na", "Na", "Na", "Na"], "cell": [[5.652, 0.0, 0.0], [0.0, 5.652, 0.0], [0.001741, -0.000109, 7.721718]], "positions": [[1.410732, 1.412571, 7.456151], [4.239744, 1.409445, 0.265655], [1.413997, 4.242446, 7.456063], [4.243009, 4.239319, 0.265567], [0.387672, 0.000735, 1.930942], [2.439771, 2.826889, 1.929309], [1.412131, 1.415412, 4.126949], [4.237152, 1.411023, 3.59468], [1.416588, 4.240868, 4.127038], [4.24161, 4.236479, 3.594769], [5.266068, -0.000844, 5.790776], [3.213969, 2.825002, 5.792409], [-0.0, -0.0, -0.0], [2.826, 2.826, -0.0], [0.00087, -5.5e-05, 3.860859], [2.82687, 2.825945, 3.860859], [2.867383, -0.001723, 1.934894], [-0.043357, 2.824357, 1.93425], [2.786358, 0.001613, 5.786824], [0.045097, 2.827534, 5.787468]]}}, {"material": "KNbO₃", "is_an_ordered_model_of_an_alloy": false, "strains_along_the_cell_vectors_in_the_plane_percent": [0.0, 0.0], "principal_strains_in_the_plane_percent": [0.0, 0.0], "strain_along_the_growth_percent": 0.0, "mean_bonds_A": {"Nb–O": 1.998}, "mean_B_O_B_angles_degrees": {"in the plane": 180.0, "across the plane": 180.0}, "electronic_permittivity_r2scan": 5.73, "share_of_exact_exchange": 0.174, "orbitals_of_the_edges_r2scan": {"valence": {"O 2p": 1.0}, "conduction": {"Nb 4d": 1.0}}, "gap_eV": {"r²SCAN": 1.947, "HSE06": 2.828, "dielectric-dependent hybrid": 2.934, "that hybrid with spin–orbit coupling": 2.889}, "structure_before_relaxing_A": {"symbols": ["O", "O", "O", "O", "O", "O", "O", "O", "O", "O", "O", "O", "Nb", "Nb", "Nb", "Nb", "K", "K", "K", "K"], "cell": [[5.652, 0.0, 0.0], [0.0, 5.652, 0.0], [0.0, 0.0, 7.992]], "positions": [[1.2717, 1.5543, -0.199828], [4.0977, 1.2717, 0.199828], [1.5543, 4.3803, -0.199828], [4.3803, 4.0977, 0.199828], [0.28256, 0.0, 1.998], [2.54344, 2.826, 1.998], [1.2717, 1.5543, 4.195828], [4.0977, 1.2717, 3.796172], [1.5543, 4.3803, 4.195828], [4.3803, 4.0977, 3.796172], [-0.28256, 0.0, 5.994], [3.10856, 2.826, 5.994], [0.0, 0.0, 0.0], [2.826, 2.826, 0.0], [0.0, 0.0, 3.996], [2.826, 2.826, 3.996], [2.826, 0.0, 1.998], [0.0, 2.826, 1.998], [2.826, 0.0, 5.994], [0.0, 2.826, 5.994]]}, "structure_after_relaxing_A": {"symbols": ["O", "O", "O", "O", "O", "O", "O", "O", "O", "O", "O", "O", "Nb", "Nb", "Nb", "Nb", "K", "K", "K", "K"], "cell": [[5.652, 0.0, 0.0], [0.0, 5.652, 0.0], [0.0, 0.0, 7.992261]], "positions": [[1.413109, 1.412932, 7.992041], [4.239109, 1.413068, 0.00022], [1.412891, 4.238932, 7.992041], [4.238891, 4.239068, 0.00022], [-0.000508, -0.000347, 1.998065], [2.826508, 2.825653, 1.998065], [1.413109, 1.412932, 3.99635], [4.239109, 1.413068, 3.99591], [1.412891, 4.238932, 3.99635], [4.238891, 4.239068, 3.99591], [5.652508, 0.000347, 5.994196], [2.825492, 2.826347, 5.994196], [0.0, -0.0, 0.0], [2.826, 2.826, 0.0], [0.0, -0.0, 3.99613], [2.826, 2.826, 3.99613], [2.825328, -0.000307, 1.998065], [0.000672, 2.825693, 1.998065], [2.826672, 0.000307, 5.994196], [-0.000672, 2.826307, 5.994196]]}}], "superlattice": {"thicknesses_A": {"KNbO₃": 22.0, "NaTa₀.₂₅Nb₀.₇₅O₃": 25.1}, "atoms_held": [1, 3, 6, 8, 11, 14, 17, 20, 23, 26, 29, 31, 34, 36, 39, 42, 45, 48, 51, 53, 56, 59, 63, 66, 70, 73, 76, 79, 82, 85, 89, 92, 95, 98, 102, 105, 108, 111, 115, 118], "structure_before_relaxing_A": {"symbols": ["O", "O", "O", "O", "O", "O", "O", "O", "O", "O", "O", "O", "O", "O", "O", "O", "O", "O", "O", "O", "O", "O", "O", "O", "O", "O", "O", "O", "O", "O", "O", "O", "O", "Nb", "Nb", "Nb", "Nb", "Nb", "Nb", "Nb", "Nb", "Nb", "Nb", "Nb", "K", "K", "K", "K", "K", "K", "K", "K", "K", "K", "K", "O", "O", "O", "O", "O", "O", "O", "O", "O", "O", "O", "O", "O", "O", "O", "O", "O", "O", "O", "O", "O", "O", "O", "O", "O", "O", "O", "O", "O", "O", "O", "O", "O", "O", "O", "O", "O", "O", "O", "Ta", "Ta", "Ta", "Nb", "Nb", "Nb", "Nb", "Nb", "Nb", "Nb", "Nb", "Nb", "Nb", "Na", "Na", "Na", "Na", "Na", "Na", "Na", "Na", "Na", "Na", "Na", "Na", "Na"], "cell": [[5.652, 0.0, 0.0], [0.0, 5.652, 0.0], [0.005658, -0.000354, 47.074301]], "positions": [[1.418767, 1.412578, 47.074081], [1.413109, 1.412932, 7.992041], [1.413109, 1.412932, 15.984302], [4.239109, 1.413068, 7.992481], [4.239109, 1.413068, 15.984742], [1.418549, 4.238578, 47.074081], [1.412891, 4.238932, 7.992041], [1.412891, 4.238932, 15.984302], [4.238891, 4.239068, 7.992481], [4.238891, 4.239068, 15.984742], [5.651492, 5.651653, 1.998065], [5.651492, 5.651653, 9.990326], [5.651492, 5.651653, 17.982587], [2.826508, 2.825653, 1.998065], [2.826508, 2.825653, 9.990326], [2.826508, 2.825653, 17.982587], [1.413109, 1.412932, 3.99635], [1.413109, 1.412932, 11.988611], [1.413109, 1.412932, 19.980872], [4.239109, 1.413068, 3.99591], [4.239109, 1.413068, 11.988171], [4.239109, 1.413068, 19.980432], [1.412891, 4.238932, 3.99635], [1.412891, 4.238932, 11.988611], [1.412891, 4.238932, 19.980872], [4.238891, 4.239068, 3.99591], [4.238891, 4.239068, 11.988171], [4.238891, 4.239068, 19.980432], [5.652508, 0.000347, 5.994196], [5.652508, 0.000347, 13.986457], [2.825492, 2.826347, 5.994196], [2.825492, 2.826347, 13.986457], [2.825492, 2.826347, 21.978718], [-0.0, -0.0, 0.0], [5.652, -0.0, 7.992261], [5.652, -0.0, 15.984522], [2.826, 2.826, 7.992261], [2.826, 2.826, 15.984522], [5.652, -0.0, 3.99613], [5.652, -0.0, 11.988391], [5.652, -0.0, 19.980652], [2.826, 2.826, 3.99613], [2.826, 2.826, 11.988391], [2.826, 2.826, 19.980652], [2.825328, 5.651693, 1.998065], [2.825328, 5.651693, 9.990326], [2.825328, 5.651693, 17.982587], [0.000672, 2.825693, 1.998065], [5.652672, 2.825693, 9.990326], [5.652672, 2.825693, 17.982587], [2.826672, 0.000307, 5.994196], [2.826672, 0.000307, 13.986457], [5.651328, 2.826307, 5.994196], [5.651328, 2.826307, 13.986457], [5.651328, 2.826307, 21.978718], [1.409427, 1.412653, 23.64358], [1.411168, 1.412544, 31.365298], [1.412909, 1.412435, 39.087016], [4.24018, 1.409418, 24.174802], [4.241921, 1.409309, 31.89652], [4.243662, 1.4092, 39.618238], [4.239744, 1.409445, 0.265655], [1.412692, 4.242528, 23.643492], [1.414432, 4.242419, 31.36521], [1.416174, 4.24231, 39.086928], [4.243444, 4.239292, 24.174714], [4.245186, 4.239183, 31.896432], [4.246926, 4.239074, 39.61815], [4.243009, 4.239319, 0.265567], [0.388108, 0.000708, 25.840089], [0.389848, 0.000599, 33.561807], [0.39159, 0.00049, 41.283525], [2.440207, 2.826862, 25.838456], [2.441948, 2.826753, 33.560174], [2.443689, 2.826644, 41.281892], [1.412566, 1.415385, 28.036096], [1.414308, 1.415276, 35.757814], [1.416048, 1.415167, 43.479532], [4.237588, 1.410996, 27.503827], [4.239328, 1.410887, 35.225545], [4.24107, 1.410778, 42.947263], [1.417024, 4.240841, 28.036185], [1.418765, 4.240732, 35.757903], [1.420506, 4.240623, 43.479621], [4.242046, 4.236452, 27.503916], [4.243787, 4.236343, 35.225634], [4.245528, 4.236234, 42.947352], [5.264763, 5.651238, 21.978205], [5.266504, 5.651129, 29.699923], [5.268245, 5.65102, 37.421641], [5.269986, 5.650911, 45.143359], [3.214404, 2.824975, 29.701556], [3.216145, 2.824866, 37.423274], [3.217886, 2.824757, 45.144992], [5.652436, -2.7e-05, 23.909147], [5.654177, -0.000136, 31.630865], [5.655918, -0.000245, 39.352583], [2.826436, 2.825973, 23.909147], [2.828176, 2.825864, 31.630865], [2.829918, 2.825755, 39.352583], [2.826, 2.826, 0.0], [5.653306, -8.2e-05, 27.770006], [5.655046, -0.000191, 35.491724], [5.656788, -0.0003, 43.213442], [2.827306, 2.825918, 27.770006], [2.829047, 2.825809, 35.491724], [2.830788, 2.8257, 43.213442], [2.867819, 5.65025, 25.844041], [2.86956, 5.650141, 33.565759], [2.871301, 5.650032, 41.287477], [5.609078, 2.82433, 25.843397], [5.61082, 2.824221, 33.565115], [5.61256, 2.824112, 41.286833], [2.785053, 0.001695, 21.974253], [2.786794, 0.001586, 29.695971], [2.788535, 0.001477, 37.417689], [2.790276, 0.001368, 45.139407], [0.045532, 2.827507, 29.696615], [0.047273, 2.827398, 37.418333], [0.049014, 2.827289, 45.140051]]}, "structure_after_relaxing_A": {"symbols": ["O", "O", "O", "O", "O", "O", "O", "O", "O", "O", "O", "O", "O", "O", "O", "O", "O", "O", "O", "O", "O", "O", "O", "O", "O", "O", "O", "O", "O", "O", "O", "O", "O", "Nb", "Nb", "Nb", "Nb", "Nb", "Nb", "Nb", "Nb", "Nb", "Nb", "Nb", "K", "K", "K", "K", "K", "K", "K", "K", "K", "K", "K", "O", "O", "O", "O", "O", "O", "O", "O", "O", "O", "O", "O", "O", "O", "O", "O", "O", "O", "O", "O", "O", "O", "O", "O", "O", "O", "O", "O", "O", "O", "O", "O", "O", "O", "O", "O", "O", "O", "O", "Ta", "Ta", "Ta", "Nb", "Nb", "Nb", "Nb", "Nb", "Nb", "Nb", "Nb", "Nb", "Nb", "Na", "Na", "Na", "Na", "Na", "Na", "Na", "Na", "Na", "Na", "Na", "Na", "Na"], "cell": [[5.652, 0.0, 0.0], [0.0, 5.652, 0.0], [0.005658, -0.000354, 47.074301]], "positions": [[1.407208, 1.382588, 46.927584], [1.413109, 1.412932, 7.992041], [1.377548, 1.413438, 15.979315], [4.239109, 1.413068, 7.992481], [4.204799, 1.417453, 15.99426], [1.424032, 4.207036, 46.947455], [1.412891, 4.238932, 7.992041], [1.377563, 4.242932, 15.974606], [4.238891, 4.239068, 7.992481], [4.204704, 4.240139, 15.989208], [5.71646, 5.661011, 1.992814], [5.651492, 5.651653, 9.990326], [5.651782, 5.648049, 17.985579], [2.758214, 2.822186, 1.997905], [2.826508, 2.825653, 9.990326], [2.774173, 2.838518, 17.974669], [1.411118, 1.450863, 4.020165], [1.413109, 1.412932, 11.988611], [1.394355, 1.413493, 20.012585], [4.238188, 1.454032, 3.974275], [4.239109, 1.413068, 11.988171], [4.21081, 1.422154, 19.921545], [1.413563, 4.277934, 4.01431], [1.412891, 4.238932, 11.988611], [1.397738, 4.263869, 20.039948], [4.239832, 4.280304, 3.970718], [4.238891, 4.239068, 11.988171], [4.206061, 4.247153, 19.957286], [5.641473, 0.012281, 5.993547], [5.652508, 0.000347, 13.986457], [2.83547, 2.840691, 5.994828], [2.825492, 2.826347, 13.986457], [2.905045, 2.786832, 21.955182], [-0.005752, 0.143276, -0.005274], [5.652, 0.0, 7.992261], [5.776028, 0.002772, 15.984562], [2.826, 2.826, 7.992261], [2.94693, 2.829961, 15.986508], [5.657178, -0.114978, 3.994166], [5.652, 0.0, 11.988391], [5.78839, 0.013214, 19.979464], [2.821778, 2.709749, 3.993162], [2.826, 2.826, 11.988391], [2.970211, 2.830884, 19.97011], [2.824639, 5.660096, 1.998672], [2.825328, 5.651693, 9.990326], [2.885998, 5.656098, 17.98026], [0.006126, 2.834184, 1.998548], [5.652672, 2.825693, 9.990326], [5.713839, 2.834102, 17.980204], [2.828052, -0.025059, 6.00389], [2.826672, 0.000307, 13.986457], [5.649986, 2.80132, 6.004042], [5.651328, 2.826307, 13.986457], [5.728097, 2.853996, 21.93478], [1.308572, 1.540293, 23.858851], [1.411168, 1.412544, 31.365298], [1.308529, 1.543913, 39.090906], [4.133596, 1.323911, 24.074082], [4.241921, 1.409309, 31.89652], [4.100795, 1.292414, 39.60504], [4.224342, 1.375851, 0.078424], [1.560618, 4.409048, 23.722077], [1.414432, 4.242419, 31.36521], [1.525654, 4.372253, 39.08089], [4.355187, 4.14155, 24.037863], [4.245186, 4.239183, 31.896432], [4.393912, 4.120295, 39.613182], [4.246179, 4.203294, 0.099158], [0.20638, -0.02301, 25.857502], [0.389848, 0.000599, 33.561807], [0.342305, 0.102056, 41.267268], [2.524618, 2.967616, 25.841022], [2.441948, 2.826753, 33.560174], [2.461887, 2.931509, 41.272319], [1.224213, 1.599775, 27.968814], [1.414308, 1.415276, 35.757814], [1.201033, 1.637399, 43.431733], [4.036601, 1.226328, 27.532128], [4.239328, 1.410887, 35.225545], [4.038455, 1.231161, 42.974434], [1.598643, 4.447754, 28.035665], [1.418765, 4.240732, 35.757903], [1.646857, 4.494999, 43.423212], [4.443185, 4.019909, 27.56871], [4.243787, 4.236343, 35.225634], [4.454082, 4.024895, 42.963044], [5.461778, 5.694073, 21.940916], [5.270541, 5.62563, 29.698919], [5.268245, 5.65102, 37.421641], [5.367318, 5.558484, 45.128556], [3.170413, 2.789912, 29.705063], [3.216145, 2.824866, 37.423274], [3.066658, 2.775696, 45.121016], [5.829489, 0.015339, 23.895772], [5.654177, -0.000136, 31.630865], [5.678714, -0.156619, 39.345048], [2.973107, 2.812123, 23.930188], [2.828176, 2.825864, 31.630865], [2.829975, 2.661363, 39.351468], [2.853538, 2.968815, -0.002473], [5.862916, 0.021557, 27.815553], [5.655046, -0.000191, 35.491724], [5.888184, 0.049383, 43.232192], [3.047586, 2.789432, 27.737807], [2.829047, 2.825809, 35.491724], [3.042539, 2.808605, 43.159822], [3.079743, 5.481532, 25.813548], [2.86956, 5.650141, 33.565759], [2.962336, 5.427415, 41.273078], [5.819545, 2.808213, 25.843895], [5.61082, 2.824221, 33.565115], [5.726783, 2.658524, 41.255104], [3.02061, -0.00544, 21.948573], [2.888393, 0.03537, 29.745101], [2.788535, 0.001477, 37.417689], [2.958277, 0.167938, 45.142148], [0.11181, 2.909846, 29.708521], [0.047273, 2.827398, 37.418333], [0.127124, 3.040429, 45.136925]]}}, "run_times": ["r²SCAN relaxation of a strained layer in the DFT code, 4 runs (20 atoms): 16 to 45 s each on 16 vCPUs (AMD EPYC, Intel Xeon).", "r²SCAN bands and permittivity of a strained layer in the DFT code, 2 runs (20 atoms): 78 to 86 s each on 16 vCPUs (AMD EPYC, Intel Xeon).", "r²SCAN, HSE06, dielectric-dependent hybrid and spin–orbit levels of a strained layer in the DFT code, 2 runs (20 atoms): 92 to 142 s each on 16 vCPUs (AMD EPYC).", "r²SCAN relaxation of the superlattice (120 atoms): 275 s on 16 vCPUs (AMD EPYC)."]}